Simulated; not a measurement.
{"formula": "CaNiTi2O6", "space_group": "C2/c", "property": "lattice thermal conductivity", "of": {"temperature_K": 300}, "method": {"name": "harmonic phonons by finite displacements in r²SCAN+U", "program": "Our DFT code for the forces and phonopy 4.13 for the interpolation, with our own scripts for the force constants and sums", "known_error": "In our tests of r²SCAN, 11 of 136 crystals with a measured structure had an imaginary mode, and in 7 crystals whose lowest mode was at 20i to 73i cm⁻¹, VASP's lay within 9 cm⁻¹ of it."}, "notes": ["Wavevectors q are in the reciprocal axes of the conventional cell.", "The remaining notes are on the crystal's structure and ground state.", "In our tests on oxides of divalent Mn or Ni, the gap in r²SCAN with a U was mostly too narrow, by up to 1.8 eV.", "r²SCAN+U can choose the wrong magnetic order, or give one to a crystal that really has none."], "caution": "The crystal's structure or ground state is in some doubt; see the notes after the results.", "values": {"conductivity_W_per_m_K": null}, "structure": {"cell": {"a": 10.968, "b": 8.862, "c": 5.397, "beta": 113.33}, "sites": [["Ca", "4e", 0, 0.1874, 0.25], ["Ni", "4e", 0, 0.5726, 0.25], ["Ti", "8f", 0.2311, 0.103, 0.8646], ["O", "8f", 0.1048, 0.4045, 0.1596], ["O", "8f", 0.1373, 0.0046, 0.0466], ["O", "8f", 0.1532, 0.2822, 0.7548]], "relaxed_in": "r²SCAN+U (U = 2.4 eV on Ni and 1.4 eV on Ti)", "starting_structure": "a calculated one from the Open Quantum Materials Database"}, "ground_state": {"method": "r²SCAN+U", "program": "our DFT code", "energy_above_hull_meV_per_atom": 63, "magnetic_order": "ferromagnetic", "kind_of_order_is_decided_in_this_method": false}, "notes_on_the_results": {"notes": ["No conductivity was calculated, since the Boltzmann equation needs every phonon to be real.", "There are imaginary modes at 1 of the 6 wavevectors that were calculated. The lowest calculated mode is 19i cm⁻¹ at the zone-boundary point q = (1, 0, 0). It has 57% of its kinetic energy on O, 31% on Ti and 12% on Ca. O moves furthest. So the crystal would probably distort at 0 K, unless zero-point motion prevents it. Heat can make such a structure stable, which harmonic phonons can't show. The interpolation between the waves goes down to 43i cm⁻¹, which may be its own error.", "The remaining notes are on the crystal's structure and ground state.", "The crystal's relaxation moved far from the starting structure.", "The magnetic order is undecided, since the lowest states are too close to rank with confidence."]}, "run_times": {"this_property": ["Our DFT code, r²SCAN+U single point, 141 runs (spin-polarised): from 25 s (20 atoms, 64 k-points) to 2.5 min (40 atoms, 32 k-points) on 16 vCPUs, summing to 3.3 h.", "Our DFT code, PBEsol+U single point (20 atoms, 45 k-points, spin-polarised): 12 s on 4 vCPUs (AMD EPYC).", "Our DFT code, PBEsol+U single point (20 atoms, 180 k-points, spin-polarised): 16 s on 16 vCPUs (Intel Xeon).", "Our DFT code, PBEsol+U relaxation, 2 runs (20 atoms, 45 k-points, spin-polarised): 11 s (2 steps) and 37 s (18 steps) on 16 vCPUs (Intel Xeon).", "Our DFT code, PBEsol+U single point with band energies, 3 runs (20 atoms, 180 k-points, spin-polarised): from 24 s (bands at 79 k-points) to 33 s (bands at 16 k-points) on 16 vCPUs (Intel Xeon), summing to 85 s.", "Our DFT code, PBEsol+U DFPT permittivity and Born charges with their ground state (20 atoms, 45 k-points, further k-points of its own for the field's response, spin-polarised): 59 s on 16 vCPUs (Intel Xeon).", "phonopy, phonon spectrum and thermal properties from given force constants (20 atoms): 7 s on 4 vCPUs (AMD EPYC).", "phonopy, phonon density of states from given force constants (20 atoms): 4 s on 4 vCPUs (AMD EPYC).", "Together these used 53 vCPU-hours."]}}